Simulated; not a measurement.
{"formula": "LiMgSbO4", "space_group": "Imma", "property": "Mössbauer parameters", "of": {"nucleus": "121Sb"}, "method": {"name": "r²SCAN", "program": "dft", "known_error": "In our tests its isomer shifts missed 16 measured ones by 0.5 mm/s on average, and its quadrupole couplings missed 83 measured ones of various elements, three of them Sb's, by 10% in the median."}, "notes": ["The parameters are for atoms at rest. Velocities are for the γ ray of 37.13 keV. The coupling is eQVzz, for the ground level's tabulated quadrupole moment Q of −543 mb (Stone, IAEA, INDC(NDS)-0833, 2021).", "The isomer shift is against InSb, from the density at the nucleus by a straight line that is fitted to the measured shifts of 16 sites. In our tests that line put InSb itself at +0.47 mm/s, and not at zero. How well it ranks similar crystals hasn't been tested.", "Spin–orbit coupling is left out, which can move the gradients at and beside Sb. In our tests it moved some heavy elements' by next to nothing, and Bi's in Bi₂Se₃ by over half.", "The remaining notes are on the crystal's structure and ground state.", "The gap in r²SCAN is typically 20 to 30% too narrow, by our tests."], "structure": {"cell": {"a": 6.015, "b": 6.136, "c": 8.593}, "sites": [["Li", "4e", 0, 0.25, 0.6473], ["Mg", "4c", 0.25, 0.25, 0.25], ["Sb", "4a", 0, 0, 0], ["O", "8h", 0, 0.0199, 0.2249], ["O", "8i", 0.2249, 0.25, 0.0022]], "relaxed_in": "r²SCAN", "starting_structure": "a calculated one from the Alexandria database"}, "values": {"sites": {"Sb": {"isomer_shift_mm_per_s": 7.41, "quadrupole_coupling_mm_per_s": 8.64, "Vzz_1e21_V_per_m2": -19.7, "asymmetry": 0.51, "Vzz_axis": "towards a neighbouring O"}}}, "ground_state": {"method": "r²SCAN", "program": "dft", "energy_above_hull_meV_per_atom": 22, "magnetic_order": "none"}, "notes_on_the_results": {"notes": ["By Löwdin's projections, Sb's valence shell holds 1.02 s and 1.83 p electrons, of which the p orbital along the axis of Vzz holds 0.63 electrons, and the two across it 0.60 each on average. These counts move charge from anions to cations, so they compare only between sites with like neighbours, and to about 0.03 electron. In our tests an imbalance of under 0.2 electron followed the gradient poorly. In a few test crystals an s electron was worth about −19 mm/s of shift, and a p electron +1."]}, "run_times": {"this_property": ["r²SCAN single point with electric field gradients (14 atoms, 6×6×6 k-mesh): 14 s on 4 vCPUs (Intel Xeon).", "r²SCAN single point (14 atoms, 6×6×6 k-mesh): 23 s on 4 vCPUs (Intel Xeon).", "Together these used 2.5 vCPU-minutes."]}}